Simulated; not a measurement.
{"formula": "TlAlF4", "space_group": "I4/mcm", "property": "Seebeck coefficient against doping and temperature", "of": {"carriers": "holes"}, "method": {"name": "Boltzmann equation at a constant relaxation time, on HSE06's bands with spin–orbit coupling, as our own script fitted them to its levels and r²SCAN's", "program": "The DFT code and BoltzTraP2 26.3.1", "known_error": "In our only tests with gaps over 1 eV in r²SCAN, on three oxides and TiCoSb, whose gaps reach 2.2 eV, it fell short of all 14 measured coefficients, typically by a third."}, "notes": ["BoltzTraP2 interpolated the bands from 223 k-points that symmetry leaves distinct, and misses further points near the edges by about 1 meV.", "Each mass is that of one parabolic band with as many holes and the same conductivity or Seebeck coefficient.", "While one sign of carrier conducts, the coefficient depends on how the relaxation time changes with energy, and not on its length. The second set of values has scattering in proportion to the density of states, which in doped crystals missed measurements by more, nearly always falling short, and sometimes had the wrong sign.", "Doping only moves the Fermi level in the static crystal's bands, which is crude at 10²¹ per cm³. Phonon drag and polarons are left out, and whether the crystal can be so doped or so heated isn't calculated.", "The remaining notes are on the crystal's structure and ground state.", "Without spin–orbit coupling, the gap in r²SCAN of a halide of Tl or Pb is typically about 10% too narrow.", "With spin–orbit coupling a gap in r²SCAN is usually too narrow, so it needn't be nearer the real one than the gap without."], "caution": "Some of these results are doubtful; see the notes after them.", "structure": {"cell": {"a": 5.094, "c": 12.707}, "sites": [["Tl", "4b", 0, 0.5, 0.25], ["Al", "4c", 0, 0, 0], ["F", "8f", 0, 0, 0.1394], ["F", "8h", 0.2052, 0.7052, 0]], "relaxed_in": "r²SCAN", "starting_structure": "a calculated one from the Materials Project"}, "values": {"net_doping_per_cm3": [1e+18, 1e+19, 1e+20, 1e+21], "seebeck_coefficient_microvolt_per_K": {"300 K": [715, 517, 320, 130], "600 K": [779, 581, 383, 186], "900 K": [810, 612, 414, 215]}, "seebeck_coefficient_with_scattering_by_density_of_states_microvolt_per_K": {"300 K": [680, 482, 287, 111], "600 K": [754, 556, 358, 164], "900 K": [798, 600, 402, 208]}, "seebeck_coefficient_by_axis_microvolt_per_K": {"a": {"300 K": [716, 518, 321, 131], "600 K": [780, 582, 383, 186], "900 K": [811, 612, 414, 215]}, "c": {"300 K": [637, 438, 239, 34], "600 K": [701, 502, 304, 114], "900 K": [759, 561, 363, 177]}}, "conductivity_over_relaxation_time_1e18_per_ohm_m_s": {"300 K": [0.016, 0.16, 1.6, 16], "600 K": [0.015, 0.15, 1.5, 14], "900 K": [0.013, 0.13, 1.3, 12]}, "conductivity_over_relaxation_time_by_axis_1e18_per_ohm_m_s": {"a": {"300 K": [0.024, 0.24, 2.4, 24], "600 K": [0.022, 0.22, 2.2, 21], "900 K": [0.019, 0.19, 1.9, 18]}, "c": {"300 K": [0.00085, 0.0085, 0.079, 0.41], "600 K": [0.00039, 0.0039, 0.038, 0.26], "900 K": [0.00025, 0.0025, 0.024, 0.2]}}, "fermi_level_below_the_valence_band_top_eV": {"300 K": [-0.15, -0.09, -0.03, 0.05], "600 K": [-0.36, -0.24, -0.12, 0.02], "900 K": [-0.58, -0.4, -0.22, -0.03]}, "conductivity_mass_in_electron_masses": {"300 K": [1.7, 1.7, 1.7, 1.8], "600 K": [1.9, 1.9, 1.9, 2.0], "900 K": [2.2, 2.2, 2.2, 2.3]}, "seebeck_mass_in_electron_masses": {"300 K": [5.6, 5.6, 5.5, 5.0], "600 K": [4.6, 4.6, 4.5, 4.2], "900 K": [3.9, 3.9, 3.9, 3.6]}, "highest_power_factor_over_relaxation_time_1e10_W_per_m_K2_s": {"300 K": 28, "600 K": 49, "900 K": 57}, "doping_at_that_power_factor_per_cm3": {"300 K": 7e+20, "600 K": 1e+21, "900 K": 1e+21}, "seebeck_coefficient_at_that_power_factor_microvolt_per_K": {"300 K": 163, "600 K": 186, "900 K": 215}, "gap_of_these_bands_eV": 5.18}, "ground_state": {"method": "r²SCAN", "program": "dft", "energy_above_hull_meV_per_atom": 0, "magnetic_order": "none"}, "notes_on_the_results": {"notes": ["The bands are r²SCAN's, corrected by a fit to HSE06's own levels at 42 k-points. Near the edges the fit misses a point that is left out of it by about 7 meV, on average.", "The bands have a gap of 5.18 eV, against a gap of 4.45 eV in r²SCAN with spin–orbit coupling.", "Within 0.3 eV of their top, the valence bands have maxima at the zone-boundary point k = (0.5, 0.5, 0) (one valley) and at the zone-boundary point k = (0.5, 0.5, 0.5) (2 valleys, 0.01 eV lower). Here k is in the reciprocal axes of the conventional cell. Valleys with a barrier of under 15 meV between them count as one.", "The values without an axis are for grains of all orientations side by side. It can conduct under 5% as well along c as it does at best, so the coefficient there is of little use.", "The highest power factor is sought among the dopings of 10¹⁷ to 10²¹ per cm³ that give the coefficient the carriers' own sign, and leave the Fermi level within 0.5 eV of the gap. At 600 and 900 K it is still rising at one of those limits."]}, "run_times": {"this_property": ["r²SCAN+SOC single point with band energies, 5 runs (12 atoms, 75 k-points): from 5 s (bands at 8 k-points) to 15 s (bands at 105 k-points) on 16 vCPUs (AMD EPYC), summing to 45 s.", "Gaussian-process model of a hybrid's correction to the bands, 3 runs: 1 s each on 4 vCPUs (Intel Xeon), summing to 3 s.", "HSE06+SOC single point with band energies, 2 runs (12 atoms, 32 k-points, light settings): 43 s (bands at 15 k-points) and 93 s (bands at 19 k-points) on 16 vCPUs.", "BoltzTraP2, band interpolation and Boltzmann transport (12 atoms, 4 bands, 223 irreducible k-points): 4 s on 4 vCPUs (Intel Xeon).", "BoltzTraP2, band interpolation and search for valleys (12 atoms, 4 bands, 223 irreducible k-points): 3 s on 4 vCPUs (Intel Xeon).", "Together these used 49 vCPU-minutes."]}}